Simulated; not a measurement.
{"formula": "RbCaBrCl2", "space_group": "P4mm", "property": "refractive index and optical absorption", "method": {"name": "r²SCAN+rVV10 by independent particles, moved to HSE06's gap, without excitons, local fields, phonons or spin–orbit coupling", "program": "dft", "known_error": "In our tests on 54 crystals with direct gaps over 1.2 eV, it missed the refractive index measured below the gap by 3% on average, while Abbe numbers were about a quarter too high, and absorption near the edge was often only half the measured."}, "notes": ["The onsets rest on HSE06's gap, which is too narrow in such halides, and leave out excitons, which lower a real edge and so take back part of that error. In our tests on five, that gap lay from 1.5 eV under the measured edge of absorption to 0.3 above it.", "The remaining notes are on the crystal's structure and ground state.", "The gap of a halide in r²SCAN+rVV10 is typically 25 to 35% too narrow, by our tests."], "caution": "Some of these results are doubtful; see the notes after them.", "values": {"refractive_index_at_long_wavelengths": 1.65, "electronic_permittivity": 2.72, "refractive_index_at_589_nm": 1.67, "refractive_index_at_589_nm_by_polarisation": {"across c": 1.67, "along c": 1.68}, "birefringence_at_long_wavelengths": 0.011, "birefringence_at_589_nm": 0.013, "abbe_number": 41, "onset_of_direct_absorption_at_1_per_μm_eV": 6.24, "onset_above_band_gap_eV": 0.29, "onset_of_direct_absorption_at_10_per_μm_eV": 6.8, "direct_absorption_at_589_nm_per_μm": 0, "efficiency_of_an_ideal_solar_cell_0.5_μm_thick_by_direct_absorption_percent": 0.0}, "structure": {"cell": {"a": 5.326, "c": 5.692}, "sites": [["Rb", "1a", 0, 0, 0], ["Ca", "1b", 0.5, 0.5, 0.44], ["Br", "1b", 0.5, 0.5, 0.9363], ["Cl", "2c", 0.5, 0, 0.4207]], "relaxed_in": "r²SCAN+rVV10", "starting_structure": "a calculated one, made by putting other elements into a structure from the Materials Project or the Crystallography Open Database and relaxing it with the learned potential PET-OMat"}, "ground_state": {"method": "r²SCAN+rVV10", "program": "dft", "energy_above_hull_meV_per_atom": 28, "magnetic_order": "none"}, "notes_on_the_results": {"notes": ["Every transition is moved up by 0.64 eV, which makes the least direct gap 6.19 eV, as in HSE06. The band gap in HSE06 is 5.96 eV, and without phonons nothing is absorbed between the two.", "The transition across r²SCAN+rVV10's least direct gap, at Γ, is allowed: its Kane energy 2|p|²/m is 2.28 eV, as a mean over polarisations (0.00 across c and 6.9 along c). Another strong transition lies only 0.05 eV higher, and isn't counted.", "The polarisations' onsets lie close together: their spread, from where one reaches 1 per μm to where all do, is 0.05 eV.", "Up to 13 eV, the mean ε₂, smoothed by 0.1 eV, has peaks of 4.1 at 8.0 eV and 3.5 at 9.0 eV.", "Spin–orbit coupling, which is left out, narrows the least direct gap by 0.12 eV, and may move the onsets by as much."]}, "run_times": {"this_property": ["HSE06 single point with band energies (5 atoms, 32 k-points, bands at 1 k-point): 11 s on 16 vCPUs (Intel Xeon).", "r²SCAN+rVV10 single point with independent-particle optics (5 atoms, 96 k-points, 48-point k-mesh for the optics, 56 bands, k·p interpolation between the k-points): 13 s on 4 vCPUs (AMD EPYC).", "r²SCAN+rVV10 single point with independent-particle optics (5 atoms, 96 k-points, 1 k-point for the optics, 23 empty bands): 7 s on 4 vCPUs (AMD EPYC).", "Together these used 4.3 vCPU-minutes."]}}